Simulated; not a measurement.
{"formula": "Sr4IrZn", "space_group": "C2/c", "property": "relaxed structure and formation energy", "method": {"name": "r²SCAN", "program": "our DFT code", "known_error": "On alloys and other crystals with few anions or none in our tests, it missed measured formation enthalpies by 0.05 eV per atom and volumes by 1.5% on average. Its competing phases and elements may have used any of our builds. Put on one zero, their energies agreed within 0.13 meV per atom in nine of ten, but about one magnetic run in fifty ended in another state."}, "notes": ["A learned potential took the relaxation's first steps, and DFT finished it. No distortion of lower symmetry was looked for, except any that an order of spins or orbitals brings, so the crystal may be unstable against one.", "The values with spin–orbit coupling rest on a further run, with no atom moved. All the others leave it out. In our tests on six compounds, our DFT code and VASP differed by 0.01 eV per atom on average in the coupling's effect on the formation energy.", "The hull is built from a list of measured and predicted phases of these elements, in the same method. Most of those were relaxed by a learned potential and then loosely by DFT, which in a few left the potential's cell as it was.", "In our tests the cohesive energies of 22 transition metals missed by 0.4 eV per atom on average, and a compound carries its elements' errors in proportion.", "The states at the Fermi level are averaged over about 0.1 eV.", "A label such as Sr1 counts that element's sites, in the structure's order.", "The formation energy is relative to fcc Sr (ferromagnetic in r²SCAN, unlike the real metal; the moments lower that metal by about 8 meV per Sr atom), fcc Ir and hcp Zn.", "Our list of phases has no other structure of this formula, so none was compared."], "values": {"formation_energy_eV_per_atom": -0.157, "energy_above_hull_meV_per_atom": 86, "cohesive_energy_eV_per_atom": 2.79, "band_gap_eV": 0.0, "states_at_fermi_level_per_eV_per_atom": 0.61, "unenhanced_sommerfeld_coefficient_mJ_per_K2_per_mol_of_atoms": 1.43, "density_g_per_cm3": 4.79, "volume_Å3_per_atom": 35.15, "magnetic_order": "none", "formation_energy_with_spin_orbit_eV_per_atom": -0.141, "band_gap_with_spin_orbit_eV": 0.0, "states_at_fermi_level_with_spin_orbit_per_eV_per_atom": 0.62, "dimensions_of_bonding": 3, "is_polar": false, "nearest_neighbours_Å": {"Sr–Ir": 3.09, "Sr–Zn": 3.37}, "neighbours": {"Sr1": "2 Ir at 3.13 Å, 2 Zn at 3.39 and 3.46 Å and 8 Sr at 3.63 to 4.17 Å", "Sr2": "2 Ir at 3.09 and 3.12 Å, 2 Zn at 3.37 and 3.49 Å and 8 Sr at 3.63 to 4.09 Å", "Ir": "8 Sr (2 at 3.09, 2 at 3.12 and 4 at 3.13 Å) and 2 Ir at 3.45 Å", "Zn": "8 Sr at 3.37 to 3.49 Å"}, "lowest_mixture_of_other_formulas": [{"formula": "Sr6Ir", "space_group": "Pnma", "share_of_atoms": 0.467, "formation_energy_eV_per_atom": -0.158, "structure_is_from": "Alexandria"}, {"formula": "Sr3IrZn2", "space_group": "Pnma", "share_of_atoms": 0.4, "formation_energy_eV_per_atom": -0.308, "structure_is_from": "Alexandria"}, {"formula": "Sr2IrZn", "space_group": "R3m", "share_of_atoms": 0.133, "formation_energy_eV_per_atom": -0.349, "structure_is_from": "OQMD"}], "energy_above_that_mixture_meV_per_atom": 86}, "structure": {"cell": {"a": 9.885, "b": 14.449, "c": 6.907, "beta": 121.22}, "sites": [["Sr", "8f", 0.1143, 0.1676, 0.0833], ["Sr", "8f", 0.2143, 0.4372, 0.2906], ["Ir", "4e", 0, 0.0005, 0.25], ["Zn", "4e", 0, 0.6358, 0.25]], "relaxed_in": "r²SCAN", "before_relaxation": {"source": "a guess, made by putting other elements into a known structure and scaling its cell", "space_group": "C2/c", "cell": {"a": 9.874, "b": 14.439, "c": 6.843, "beta": 120.21}, "sites": [["Sr", "8f", 0.114, 0.1687, 0.0816], ["Sr", "8f", 0.2151, 0.4361, 0.2963], ["Ir", "4e", 0, 0.0005, 0.25], ["Zn", "4e", 0, 0.6347, 0.25]]}}, "notes_on_the_results": {"notes": ["No lower state came from starting with parallel or opposed spins."]}, "run_times": {"relaxation_and_ground_state": ["The learned potential PET-MAD, first guess at the structure, which DFT may not use (12 atoms): 12 s on 4 vCPUs (AMD EPYC).", "Our DFT code, r²SCAN single point, 3 runs (12 atoms): from 18 s (96 k-points, light settings) to 69 s (24 k-points, spin-polarised) on 4 vCPUs (AMD EPYC), summing to 1.8 min.", "Our DFT code, r²SCAN single point, 8 runs (spin-polarised, light settings): from 13 s (12 atoms, 80 k-points) to 3.6 min (24 atoms, 48 k-points) on 16 vCPUs (AMD EPYC), summing to 6.6 min.", "Our DFT code, r²SCAN relaxation, 2 runs (12 atoms): 17 s (90 k-points, 5 steps) and 20 s (224 k-points, 3 steps) on 16 vCPUs (AMD EPYC).", "Our DFT code, r²SCAN single point with band energies (12 atoms, 120 k-points, bands at 145 k-points): 25 s on 16 vCPUs (AMD EPYC).", "Our DFT code, r²SCAN single point with density of states (12 atoms, 40 k-points, 320-point k-mesh for the density of states): 12 s on 16 vCPUs (AMD EPYC).", "Our DFT code, r²SCAN+SOC single point with density of states (12 atoms, 40 k-points, 320-point k-mesh for the density of states): 54 s on 16 vCPUs (AMD EPYC).", "Together these used 2.5 vCPU-hours."]}}